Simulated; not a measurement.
{"formula": "Cs3NaTh2Te6", "space_group": "C2/m", "property": "orbital make-up of the electronic states", "method": {"name": "r²SCAN+rVV10, with Löwdin's projections of the states", "program": "our DFT code", "known_error": "In our tests on 61 crystals, our DFT code and VASP agreed within 0.05 eV on a centre and 1 point on a share nine times in ten, but another choice of orbitals often changes a share by 10 to 60% of itself, and typically moves a centre by 0.1 eV, or by 0.3 for an early metal's d and 0.7 for a metal's p."}, "notes": ["Our DFT code projects the states on free atoms' orbitals, made orthogonal by Löwdin's method, and our own script averages over energy, so counts and shares are approximate.", "A shell's centre is the mean energy of the middle 80% of its filled states, over all its element's atoms, and its marks are the means around their 10% and 90% points. Its count includes its share of the bonds, so a formally empty shell has one too.", "Energies are from the valence-band top, and states are counted down to −12 eV, or −17 for Cs 5p, Th 6d, Te 5s and Te 5p. A shell may have gaps between its marks, so its centre is a mean and needn't be a level. Weight in a distant band can pull a mark far out, and the centre too.", "The shares of the highest filled and the lowest empty state are means over any states that are degenerate with them. Those within 0.3 eV can differ, since a flatter band nearby can outweigh that state.", "In reality the 5f states of Th are much changed by spin–orbit coupling and by correlation, which are left out, so their figures are only a rough guide.", "The rest of the states lies in shells that aren't named, such as most elements' outer s, or in no orbital, as between the atoms. Most metals' empty p shells aren't projected on, so their neighbours' counts and shares take in part of that weight.", "The empty d shell of Cs isn't projected on, so the other atoms' shares take in part of that weight.", "The d shell of Th is wide enough to take in part of the neighbours' states, so its weight in the filled states can be too high.", "The f shell of Th is empty in the free atom, so its count is mixed in from other states, and its weight in the filled states depends much on the projection.", "r²SCAN puts the empty f levels of Th too low, so their share of the lowest empty states can be too high.", "These states are calculated without spin–orbit coupling, which would split Cs 5p, Te 5p, Th 5f and Th 6d.", "The remaining notes are on the crystal's structure and ground state.", "The gap in r²SCAN+rVV10 is typically 20 to 30% too narrow, by our tests."], "values": {"filled_shells": {"Cs 5p": {"electrons_per_atom": 6.0, "centre_eV": -8.53, "lower_mark_eV": -9.0, "upper_mark_eV": -8.2}, "Th 6d": {"electrons_per_atom": 2.4, "centre_eV": null, "lower_mark_eV": null, "upper_mark_eV": -0.9}, "Th 5f": {"electrons_per_atom": 0.6, "centre_eV": -0.96, "lower_mark_eV": -3.2, "upper_mark_eV": -0.3}, "Te 5s": {"electrons_per_atom": 1.7, "centre_eV": -9.92, "lower_mark_eV": -10.5, "upper_mark_eV": -8.7}, "Te 5p": {"electrons_per_atom": 4.8, "centre_eV": -1.4, "lower_mark_eV": -2.6, "upper_mark_eV": -0.4}}, "shares_within_0.3_eV_of_the_valence_band_top_percent": {"Te 5p": 86, "Th 6d": 7, "Th 5f": 5, "the rest": 3}, "shares_within_0.3_eV_of_the_conduction_band_bottom_percent": {"Th 6d": 66, "Th 5f": 8, "Te 5p": 7, "Te 5s": 1, "the rest": 18}, "shares_of_the_highest_filled_state_percent": {"Te 5p": 85, "Th 6d": 11, "Th 5f": 4, "the rest": 1}, "shares_of_the_lowest_empty_state_percent": {"Th 6d": 68, "Te 5p": 5, "Th 5f": 3, "the rest": 23}}, "structure": {"cell": {"a": 22.308, "b": 4.659, "c": 10.319, "beta": 110.8}, "sites": [["Cs", "2a", 0, 0, 0], ["Cs", "4i", 0.3443, 0, 0.6754], ["Na", "2c", 0, 0, 0.5], ["Th", "4i", 0.3378, 0, 0.1784], ["Te", "4i", 0.1672, 0, 0.6229], ["Te", "4i", 0.1807, 0, 0.0475], ["Te", "4i", 0.48, 0, 0.2665]], "relaxed_in": "r²SCAN+rVV10", "starting_structure": "a calculated one from the Alexandria database"}, "ground_state": {"method": "r²SCAN+rVV10", "program": "our DFT code", "energy_above_hull_meV_per_atom": 15, "magnetic_order": "none"}, "notes_on_the_results": {"notes": ["Part of Th 6d lies far down, among the s bands, which pull its lower mark down to −8.9 eV, and can pull its centre too, which comes out at −2.51 eV, so neither is given as a value.", "The highest energy at which Cs 5p holds most of the states is −7.96 eV, and the next band begins 4.75 eV above that."]}, "run_times": {"this_property": ["Our DFT code, r²SCAN+rVV10 single point with density of states (12 atoms, 108 k-points, 864-point k-mesh for the density of states): 1.8 min on 16 vCPUs (Intel Xeon)."]}}